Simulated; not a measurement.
{"formula": "NaClO4", "space_group": "Cmcm", "property": "elastic stiffness", "method": {"name": "r²SCAN, from the stresses under strains of about 1% with the atoms relaxed, at 0 K", "program": "dft", "known_error": "In our tests of r²SCAN on semiconductors and insulators without moments, the bulk modulus was typically 6% from the measured one (167 crystals), and the shear modulus 4%, mostly too high (57)."}, "notes": ["The constants are the independent ones, in Voigt's notation, with x along a and y in the plane of a and b.", "The first three moduli are a polycrystal's, as Hill's means of Reuss's and Voigt's bounds, and they give the sound speeds and the Debye temperature. The hydrostatic bulk modulus is a single crystal's, in the limit of zero pressure. The minimum conductivity is Cahill's estimate of what vibrations alone would carry in the same solid fully disordered, at high temperature, and isn't the crystal's.", "An elastically stable crystal can still have unstable vibrations.", "The remaining notes are on the crystal's structure and ground state.", "The gap in r²SCAN is typically 20 to 30% too narrow, by our tests."], "caution": "Some of these results are doubtful; see the notes after them.", "values": {"bulk_modulus_GPa": 26.0, "shear_modulus_GPa": 12.7, "young_modulus_GPa": 32.8, "poisson_ratio": 0.29, "elastically_stable": true, "elastic_constants_GPa": {"C11": 53.6, "C12": 15.9, "C13": 4.3, "C22": 47.8, "C23": 14.6, "C33": 63.4, "C44": 15.8, "C55": 3.4, "C66": 16.0}, "density_g_per_cm3": 2.57, "hydrostatic_bulk_modulus_GPa": 25.9, "bulk_modulus_bounds_GPa": [25.9, 26.0], "shear_modulus_bounds_GPa": [9.7, 15.7], "universal_anisotropy_index": 3.1, "bulk_over_shear_modulus": 2.05, "young_moduli_along_x_y_z_GPa": [48.3, 40.3, 58.9], "linear_compressibilities_along_x_y_z_per_TPa": [14.0, 12.6, 11.9], "longitudinal_sound_speed_km_per_s": 4.09, "transverse_sound_speed_km_per_s": 2.22, "mean_sound_speed_km_per_s": 2.48, "debye_temperature_K": 313, "minimum_lattice_thermal_conductivity_W_per_m_K": 0.85}, "measured": ["Measured: density 2.5 g/cm³ (orthorhombic, single crystal).", "Measured: density 2.499 g/cm³.", "Measured: density 2.52 g/cm³ (298 K)."], "structure": {"cell": {"a": 7.051, "b": 6.375, "c": 7.044}, "sites": [["Na", "4c", 0, 0.1571, 0.25], ["Cl", "4c", 0, 0.6605, 0.25], ["O", "8f", 0, 0.2057, 0.5842], ["O", "8g", 0.1664, 0.5274, 0.25]], "relaxed_in": "r²SCAN", "starting_structure": "a measured one from the Crystallography Open Database"}, "ground_state": {"method": "r²SCAN", "program": "dft", "energy_above_hull_meV_per_atom": 66, "magnetic_order": "none"}, "notes_on_the_results": {"notes": ["The crystal is so anisotropic that its polycrystal's shear modulus, and what follows from that, is only a rough guide."]}, "run_times": {"this_property": ["r²SCAN relaxation in a fixed cell for the elastic constants, 6 runs (12 atoms, 108 k-points): from 8 s (6 steps) to 12 s (7 steps) on 16 vCPUs (AMD EPYC), summing to 63 s.", "r²SCAN relaxation in a fixed cell for the elastic constants (12 atoms, 108 k-points, 2 steps): 12 s on 4 vCPUs (AMD EPYC).", "Together these used 18 vCPU-minutes."]}}